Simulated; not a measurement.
{"formula": "DyBi2O4I", "space_group": "P4/mmm", "property": "Seebeck coefficient against doping and temperature", "of": {"carriers": "electrons"}, "method": {"name": "Boltzmann equation at a constant relaxation time, on r²SCAN's bands with spin–orbit coupling", "program": "VASP 6.6.1 and BoltzTraP2 26.3.1", "known_error": "In our only tests with gaps over 1 eV in r²SCAN, on three oxides and TiCoSb, whose gaps reach 2.2 eV, it fell short of all 14 measured coefficients, typically by a third."}, "notes": ["The bands are VASP's, with its own PAW files, since our DFT code can't give spin–orbit coupling with the PAW files that we made to hold 4f in the core. So their gap without the coupling can differ from the ground state's.", "BoltzTraP2 interpolated the bands from 237 k-points that symmetry leaves distinct, and misses further points near the edges by about 1 meV.", "Each mass is that of one parabolic band with as many electrons and the same conductivity or Seebeck coefficient.", "The values without an axis are for grains of all orientations side by side.", "While one sign of carrier conducts, the coefficient depends on how the relaxation time changes with energy, and not on its length. The second set of values has scattering in proportion to the density of states, which in doped crystals missed measurements by more, nearly always falling short, and sometimes had the wrong sign.", "The highest power factor is sought among the dopings of 10¹⁷ to 10²¹ per cm³ that give the coefficient the carriers' own sign, and leave the Fermi level within 0.5 eV of the gap.", "Doping only moves the Fermi level in the static crystal's bands, which is crude at 10²¹ per cm³. Phonon drag and polarons are left out, and whether the crystal can be so doped or so heated isn't calculated.", "The remaining notes are on the crystal's structure and ground state.", "Dy is calculated as trivalent, with its 4f electrons held in the core, so their moment and levels are left out. Its PAW file is pslibrary's, regenerated with an added f projector that was set by agreement with VASP.", "The gap in r²SCAN is typically 20 to 30% too narrow, by our tests.", "With spin–orbit coupling a gap in r²SCAN is usually too narrow, so it needn't be nearer the real one than the gap without.", "The ground state's values with spin–orbit coupling are our DFT code's without it, plus the changes that VASP finds in r²SCAN, since our DFT code can't add it with our PAW files that hold 4f electrons in the core."], "caution": "Some of these results are doubtful; see the notes after them.", "structure": {"cell": {"a": 3.907, "c": 9.677}, "sites": [["Dy", "1a", 0, 0, 0], ["Bi", "2h", 0.5, 0.5, 0.2543], ["O", "4i", 0, 0.5, 0.1414], ["I", "1b", 0, 0, 0.5]], "relaxed_in": "r²SCAN", "starting_structure": "a measured one from the Crystallography Open Database"}, "values": {"net_doping_per_cm3": [1e+18, 1e+19, 1e+20, 1e+21], "seebeck_coefficient_microvolt_per_K": {"300 K": [-330, -149, -41, null], "600 K": [-421, -230, -80, null], "900 K": [-476, -281, -112, null]}, "seebeck_coefficient_with_scattering_by_density_of_states_microvolt_per_K": {"300 K": [-277, -106, -14, null], "600 K": [-365, -176, -32, null], "900 K": [-415, -221, -53, null]}, "seebeck_coefficient_by_axis_microvolt_per_K": {"a": {"300 K": [-329, -149, -42, null], "600 K": [-421, -230, -81, null], "900 K": [-477, -283, -115, null]}, "c": {"300 K": [-330, -149, -39, null], "600 K": [-420, -228, -71, null], "900 K": [-469, -273, -95, null]}}, "conductivity_over_relaxation_time_1e18_per_ohm_m_s": {"300 K": [0.1, 1.0, 8.1, null], "600 K": [0.096, 0.93, 7.7, null], "900 K": [0.086, 0.84, 7.0, null]}, "conductivity_over_relaxation_time_by_axis_1e18_per_ohm_m_s": {"a": {"300 K": [0.13, 1.3, 10, null], "600 K": [0.12, 1.2, 9.7, null], "900 K": [0.11, 1.1, 8.9, null]}, "c": {"300 K": [0.052, 0.5, 4.0, null], "600 K": [0.048, 0.47, 3.7, null], "900 K": [0.042, 0.41, 3.3, null]}}, "fermi_level_above_the_conduction_band_bottom_eV": {"300 K": [-0.03, 0.05, 0.24, null], "600 K": [-0.12, 0.01, 0.23, null], "900 K": [-0.24, -0.05, 0.21, null]}, "conductivity_mass_in_electron_masses": {"300 K": [0.27, 0.28, 0.35, null], "600 K": [0.29, 0.3, 0.37, null], "900 K": [0.33, 0.33, 0.4, null]}, "seebeck_mass_in_electron_masses": {"300 K": [0.28, 0.28, 0.3, null], "600 K": [0.28, 0.29, 0.3, null], "900 K": [0.29, 0.29, 0.3, null]}, "highest_power_factor_over_relaxation_time_1e10_W_per_m_K2_s": {"300 K": 2.3, "600 K": 5.9, "900 K": 9.6}, "doping_at_that_power_factor_per_cm3": {"300 K": 1e+19, "600 K": 3e+19, "900 K": 5e+19}, "seebeck_coefficient_at_that_power_factor_microvolt_per_K": {"300 K": -131, "600 K": -143, "900 K": -154}}, "ground_state": {"method": "r²SCAN", "program": "our DFT code", "energy_above_hull_meV_per_atom": 0, "magnetic_order_without_4f_moments": "none"}, "notes_on_the_results": {"notes": ["The bands have a gap of 1.39 eV, against a gap of 1.75 eV without spin–orbit coupling. The 4f electrons of Dy are held in the core. That leaves out their moments, which would scatter the carriers, and their levels, which may lie in the gap and trap them.", "Within 0.3 eV of their bottom, the conduction bands have minima at Γ (one valley).", "The undoped values hang on the gap, and the coefficient above all on the assumption that electrons and holes have the same relaxation time. At 900 K they hold only for a perfect crystal, since a real one's defects can outnumber so few carriers. At 900 K the coefficient can be tens of μV/K off, since the sums count no state over 18 kT from the Fermi level. At 300 and 600 K the gap is too wide for the sums to give them.", "A null Seebeck coefficient at one doping is where the Fermi level would lie over 0.5 eV beyond the gap, which wasn't calculated.", "The remaining notes are on the crystal's structure and ground state.", "The ground state's band edges weren't searched for again with spin–orbit coupling, so its gap with that may be too wide."]}, "run_times": {"this_property": ["VASP, r²SCAN single point, 2 runs (8 atoms): 28 s (32 k-points, light settings) and 85 s (128 k-points) on 4 vCPUs (AMD EPYC).", "VASP, r²SCAN single point with band energies (8 atoms, 64 k-points, bands at 77 k-points): 3.4 min on 4 vCPUs (AMD EPYC).", "VASP, r²SCAN+SOC single point with band energies, 3 runs (8 atoms, 64 k-points): from 5.2 min (bands at 40 k-points) to 11 min (bands at 111 k-points) on 16 vCPUs, summing to 26 min.", "BoltzTraP2, band interpolation and Boltzmann transport (8 atoms, 5 bands, 237 irreducible k-points): 4 s on 4 vCPUs (AMD EPYC).", "BoltzTraP2, band interpolation and search for valleys (8 atoms, 5 bands, 237 irreducible k-points): 3 s on 4 vCPUs (AMD EPYC).", "Together these used 7.3 vCPU-hours."]}}